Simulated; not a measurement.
{"formula": "CsAgPtF6", "space_group": "P312", "property": "Bader charges", "method": {"name": "r²SCAN, with Bader's analysis of the density", "program": "our DFT code", "known_error": "In our tests on over 100 crystals, our DFT code's and VASP's mean charges of an element differed by 0.01 e in the median, and by about 0.3 e at most, in perchlorates, where our DFT code's match a calculation with all the electrons."}, "notes": ["A Bader charge is not an oxidation state: in a salt it's usually smaller, and in an alloy it also counts how the atoms share the space.", "Our own script averages the atoms' charges, and gives any maximum of the density on a bond between two like atoms of a non-metal or metalloid to those atoms.", "The values leave out spin–orbit coupling.", "The remaining notes are on the crystal's structure and ground state.", "r²SCAN puts Cu's and Ag's filled d levels too high, so such a compound's gap is typically 1 to 2 eV too narrow, and can close."], "values": {"mean_charges_e": {"Cs": 0.96, "Ag": 0.81, "Pt": 2.02, "F": -0.63}, "mean_basin_volumes_Å3": {"Cs": 37.9, "Ag": 21.9, "Pt": 12.4, "F": 16.1}}, "structure": {"cell": {"a": 6.03, "c": 6.07}, "sites": [["Cs", "1a", 0, 0, 0], ["Ag", "1d", "1/3", "2/3", 0.5], ["Pt", "1f", "2/3", "1/3", 0.5], ["F", "6l", 0.4025, 0.0619, 0.6792]], "relaxed_in": "r²SCAN", "starting_structure": "a calculated one from the Alexandria database"}, "ground_state": {"method": "r²SCAN", "program": "our DFT code", "energy_above_hull_meV_per_atom": 27, "magnetic_order": "none"}, "notes_on_the_results": {"notes": ["The basins leave out 12% of the cell, where the density is under 0.001 electrons per bohr³."]}, "run_times": {"this_property": ["Our DFT code, r²SCAN single point with Bader charges (9 atoms, 6×6×6 k-mesh): 19 s on 4 vCPUs (AMD EPYC)."]}}